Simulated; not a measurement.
{"formula": "Ti3PtBe8", "space_group": "R3m", "property": "Bader charges", "method": {"name": "r²SCAN, with Bader's analysis of the density", "program": "our DFT code", "known_error": "In our tests on over 100 crystals, our DFT code's and VASP's mean charges of an element differed by 0.01 e in the median, and by about 0.3 e at most, in perchlorates, where our DFT code's match a calculation with all the electrons."}, "notes": ["Sites are numbered by element in the order of the structure's list, and are given only where an element's atoms differ by 0.05 e or more.", "A Bader charge is not an oxidation state: in a salt it's usually smaller, and in an alloy it also counts how the atoms share the space.", "Our own script averages the atoms' charges, and gives any maximum of the density on a bond between two like atoms of a non-metal or metalloid to those atoms.", "Electrons between the atoms, as in an electride, count as an atom's unless the density has a maximum there.", "The values leave out spin–orbit coupling.", "The remaining notes are on the crystal's structure and ground state.", "r²SCAN can give a metal moments that are too large, or that the real one lacks, and can choose the wrong order."], "caution": "Some of these results are doubtful; see the notes after them.", "structure": {"cell": {"a": 4.46, "c": 22.101}, "sites": [["Ti", "3a", 0, 0, 0], ["Ti", "3a", 0, 0, 0.1252], ["Ti", "3a", 0, 0, 0.5013], ["Pt", "3a", 0, 0, 0.6245], ["Be", "3a", 0, 0, 0.3129], ["Be", "3a", 0, 0, 0.8141], ["Be", "9b", 0.1649, 0.8351, 0.3951], ["Be", "9b", 0.165, 0.835, 0.8975]], "relaxed_in": "r²SCAN", "starting_structure": "a calculated one from the Alexandria database"}, "values": {"mean_charges_e": {"Ti": 1.1, "Pt": -3.1, "Be": null}, "charges_of_unlike_sites_e": {"Ti1": 1.28, "Ti2": 1.01, "Ti3": 1.02}, "mean_basin_volumes_Å3": {"Ti": 10.7, "Pt": 27.2, "Be": 7.9}, "electrons_outside_the_atoms_per_formula_unit": null}, "ground_state": {"method": "r²SCAN", "program": "our DFT code", "energy_above_hull_meV_per_atom": 0, "magnetic_order": "antiferromagnetic", "kind_of_order_is_decided_in_this_method": false}, "notes_on_the_results": {"notes": ["The density has maxima away from the nuclei, whose 1.06 electrons per formula unit belong to no atom.", "Some are so faint that a small change of the density could remove them. Be has +0.11 e with them and about −0.03 without, so its charge is not settled.", "The basins leave out 3% of the cell, where the density is under 0.001 electrons per bohr³ or belongs to no atom.", "The remaining notes are on the crystal's structure and ground state.", "The magnetic order is undecided, since the lowest states are too close to rank with confidence."]}, "run_times": {"this_property": ["Our DFT code, r²SCAN single point with Bader charges (24 atoms, 432 k-points, spin-polarised): 64 s on 16 vCPUs (Intel Xeon)."]}}